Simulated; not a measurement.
{"capacitor": "A film of wurtzite Al₀.₇₅Y₀.₂₅N (0001), 8 cation planes thick, at the polar bulk's lattice, between N-ended NbN(111) electrodes", "model": "It's a periodic stack at 0 K, which starts as one domain with abrupt, coherent interfaces, though the search may move their outermost anions. One slab of the electrode joins the film's top to the next image's bottom, which shorts the capacitor. The cell's area is 37.3 Å², each plane has 4 of the film's cations, and the electrodes are strained onto it. The alloy is one ordered arrangement, with the same composition in every layer, and its rarer cations in zigzag chains of neighbours across the film, so its gap can differ from a random alloy's. Unless a change is named, the film starts stoichiometric, in whole bilayers. Polarisation is counted from the flat, layered form's, so it points to the metal-polar face.", "method": "Plane-wave PAW DFT in VASP 6.6.1 at 520 eV, with 4 irreducible k-points, Gaussian smearing of 0.15 eV and no spin. For each face the learned potential PET-MAD proposed structures, from a basin-hopping search of the registry and the outermost atoms' places, at one orientation of the electrode. Where it found several low ones, they were ranked by three DFT steps each, in a film of 6 cation planes whose middle was held as in the bulk. The whole stack's atoms and its third cell vector were then relaxed in r²SCAN+rVV10, with PET-MAD proposing the steps. Every other method is a single point on that structure. A barrier is the distance from the Fermi level to the film's band edge, extrapolated to its outermost cations along the straight line of the electrostatic potential at its middle's atoms, whose slope is the field. In a polar (001) fluorite that line is fitted with a tail from each face, which falls to 31% a plane, so its field is the one that the middle would have without the faces' distortions. r²SCAN+rVV10's edges are those of a crystal that repeats the film's middle, on a Γ-centred mesh and without spin–orbit coupling. Each other method's edges are those, moved by its difference from r²SCAN+rVV10 in the bulk. r²SCAN+rVV10, PBEsol, LDA and RPBE, whose gaps are too small, are each self-consistent in the whole stack. The values with HSE06's edges keep r²SCAN+rVV10's potential and Fermi level in the stack. The polarisation is the Berry phase of the crystal that repeats the middle, and the displacement field adds the electrons' response to the film's field, by PBEsol's optical permittivity. A layer's offset is null where it lacks a fifth or more of the bulk's anions. A contact is a pair within 1.2 times the sum of its covalent radii, and isn't a bond where anions lie between two metals.", "known_errors": "These ideal interfaces miss our marks against measured ones, which are rough, oxidised and full of defects. Our 52 barriers with HSE06's edges are a mean of 0.6 eV (28%) off, counting three that we couldn't calculate as wholly wrong, and their changes between electrodes 0.47 eV (94%), with 71% of signs right. In GaN the Fermi level always came out too near the valence band, by up to 1.2 eV. In our own tests, HSE06 in the whole stack differed from its edges alone by a mean of 0.15 eV, and by up to 0.7 (25%). An electrode twice as thick moved two stacks' barriers by up to 0.07 eV (3%), and Quantum ESPRESSO matched VASP's PBEsol barriers to a mean of 0.01 eV (under 1%). The barriers' changes on switching also miss our mark. Eight are a mean of 0.7 eV (130%) from measured ones, which is worse than guessing no change. SrRuO₃'s screening length on BaTiO₃ is 2.1 and 3.4 times two measured ones. An electrode twice as thick moved two stacks' changes by 0.05 eV (14 and 10%). Faces of nearly the same energy can have very different barriers, and the search can miss a lower one. Between HfO₂, Hf₀.₅Zr₀.₅O₂ and ZrO₂ on one electrode, beyond the usual shift between those films, 30% of the barriers differed by over 0.25 eV (14% of their mean), and the worst by 2.5 eV, which can reverse the change on switching. So such a difference may come from the face that was found, and not from the film or electrode.", "numerical_checks": "The relaxation took 11 DFT points, and left a largest force of 0.031 eV/Å. A single point with spin ended with no moment over 0.05 µB. A finer k-mesh moves PBEsol's barriers by up to 0.063 eV (2.3% of its gap), and the voltage across the film from -0.289 to -0.291 V (by 1%).", "doubts": ["The electrode is strained by up to 7.4%."], "the_film's_bulk": {"lattice": "stress-free", "atoms_in_its_cell": 16, "that_cell's_r²SCAN+rVV10_edges_A": [6.498, 6.688, 5.12], "angles_deg": [90.0, 90.0, 121.0], "gaps_eV": {"r²SCAN+rVV10": 3.31, "PBEsol": 2.75, "LDA": 2.81, "RPBE": 2.88, "TASK": 4.33, "HSE06": 4.06}, "the_polar_phase's_r²SCAN+rVV10_polarisation_across_the_film_uC_per_cm2": 114.9, "its_PBEsol_optical_permittivity": 5.39}, "the_electrodes": {"crystal": "rock-salt NbN", "face": "N-ended NbN(111)", "r²SCAN+rVV10_bulk_a_b_c_A": [4.403, 4.403, 4.403], "principal_strains_to_fit_the_film_percent": [7.4, 3.3], "atomic_planes": 7, "atoms_in_its_first_plane": {"N": 4}}, "on_switching": {"about": "The downward state is the upward one inverted. Each polarity has its own lowest interfaces, so these include any change in their bonding or registry, which a real electrode may not follow. The effective screening length is ε₀ times the barrier's change over the displacement field's, and is negative where that bonding outweighs the imperfect screening.", "either_electrode": {"electron_barrier_with_the_polarisation_pointing_away_less_towards_it_eV": {"r²SCAN+rVV10": 0.28, "PBEsol": 0.29, "LDA": 0.28, "RPBE": 0.3, "the_methods_agree_in_sign": "yes", "PBEsol_on_a_finer_k-mesh": 0.29}, "r²SCAN+rVV10_effective_screening_length_A": 0.011}}, "polarised_upwards": {"outcome": "It stays polar, with 99% of the bulk's polarisation across its middle.", "between_the_outermost_cation_planes_A": 18.16, "barriers_at_the_bottom_and_top_eV": {"HSE06's edges on r²SCAN+rVV10's line-up": {"for_electrons": [2.27, 1.99], "for_holes": [1.81, 2.09]}, "r²SCAN+rVV10": {"for_electrons": [2.18, 1.9], "for_holes": [1.15, 1.43]}, "PBEsol": {"for_electrons": [1.83, 1.54], "for_holes": [0.94, 1.23]}, "LDA": {"for_electrons": [1.94, 1.66], "for_holes": [0.89, 1.17]}, "RPBE": {"for_electrons": [1.95, 1.65], "for_holes": [0.95, 1.25]}, "PBEsol_on_a_finer_k-mesh": {"for_electrons": [1.89, 1.6], "for_holes": [0.88, 1.17]}}, "upward_field_in_the_film_MV_per_cm": {"r²SCAN+rVV10": -1.5, "PBEsol": -1.6, "LDA": -1.5, "RPBE": -1.6}, "r²SCAN+rVV10_in_the_middle": {"upward_polarisation_of_its_structure_at_no_field_uC_per_cm2": 113.4, "upward_displacement_field_uC_per_cm2": 112.6, "strain_across_the_film_percent": -0.1}, "r²SCAN+rVV10_cation_planes_from_the_bottom": {"height_A": [0.0, 2.84, 5.39, 7.95, 10.51, 13.06, 15.61, 18.16], "cations'_offset_above_their_layer's_anions_A": [0.43, 0.57, 0.56, 0.56, 0.56, 0.56, 0.55, 0.57], "that_offset_in_the_bulk_A": [0.57, 0.57, 0.57, 0.57, 0.57, 0.57, 0.57, 0.57], "states_at_the_Fermi_level_per_eV_and_cation": [0.0037, 0.00011, 3.1e-05, 2.6e-06, 7.6e-06, 4.3e-05, 0.00036, 0.0042], "cations'_mean_Bader_charge_e": [2.3, 2.28, 2.27, 2.28, 2.28, 2.28, 2.28, 2.28]}, "r²SCAN+rVV10_interfaces": {"bottom": {"outermost_cations_to_the_electrode's_first_plane_A": 2.95, "that_plane's_buckling_A": 0.29, "outermost_non-metals'_heights_beyond_those_cations_A": {"N": [0.37, 0.4, 0.44, 0.5]}, "contacts_from_the_film_to_the_electrode": [{"pair": "N–Nb", "per_nm2": 10.7, "shortest_and_mean_A": [2.04, 2.15]}, {"pair": "Y–N", "per_nm2": 2.7, "shortest_and_mean_A": [2.26, 2.26]}, {"pair": "Al–Nb", "per_nm2": 16.1, "shortest_and_mean_A": [2.81, 3.12]}, {"pair": "Y–Nb", "per_nm2": 21.5, "shortest_and_mean_A": [3.58, 3.94]}], "the_film_is_reconstructed_here": "Its outermost cations lie up to 1.2 Å from the bulk's sites.", "Bader_charge_of_the_electrode's_nearer_half_e_per_nm2": 1.76, "outermost_non-metals'_mean_Bader_charges_e": {"N": -2.07}, "search": "PET-MAD relaxed 192 structures, and DFT tried 4. In J/m² over the chosen one they had 0.00, 0.02, 0.05, 0.22 in r²SCAN+rVV10, roughly, and 0.00, 0.14, 0.16, 0.27 on PET-MAD."}, "top": {"outermost_cations_to_the_electrode's_first_plane_A": 2.01, "that_plane's_buckling_A": 0.31, "outermost_non-metals'_heights_beyond_those_cations_A": {"N": [-0.64, -0.64, -0.59, -0.4]}, "contacts_from_the_film_to_the_electrode": [{"pair": "Al–N", "per_nm2": 8.1, "shortest_and_mean_A": [1.91, 1.93]}, {"pair": "Y–N", "per_nm2": 2.7, "shortest_and_mean_A": [2.26, 2.26]}, {"pair": "Al–Nb", "per_nm2": 5.4, "shortest_and_mean_A": [3.36, 3.37]}, {"pair": "Y–Nb", "per_nm2": 8.1, "shortest_and_mean_A": [3.48, 3.63]}], "Bader_charge_of_the_electrode's_nearer_half_e_per_nm2": -4.44, "outermost_non-metals'_mean_Bader_charges_e": {"N": -2.27}, "search": "PET-MAD relaxed 192 structures, and DFT tried 2. In J/m² over the chosen one they had 0.00, 0.26 in r²SCAN+rVV10, roughly, and 0.00, 0.08 on PET-MAD."}}, "r²SCAN+rVV10_structure": {"formula": "Y8N48Al24Nb12", "cell_A": [[6.498, 0.0, 0.0], [-3.441, 5.734, 0.0], [-1.85, 0.952, 30.119]], "only_these_atoms_are_printed": "those from 0.7 Å inside the outermost cations' planes to 3.7 Å outside", "atoms_x_y_z_A": "N 6.35 0.12 -3.13; N 1.40 2.97 -2.98; N -1.62 2.73 -2.85; N 3.37 0.03 -2.84; Nb 3.19 1.92 -2.44; Nb -0.24 3.97 -1.91; Y 0.00 0.09 -0.88; N 1.22 4.68 -0.50; N -1.56 4.65 -0.44; N 3.14 1.93 -0.40; N -0.12 2.25 -0.37; Al -0.15 5.73 0.27; Al 1.45 2.99 0.28; Al -1.72 2.90 0.33; N 1.43 3.14 17.52; N -0.07 5.63 17.53; N 4.68 2.87 17.57; N 2.84 5.67 17.76; Al -0.19 3.86 18.11; Y 1.58 1.02 18.12; Al 4.79 0.94 18.20; Al 3.02 3.88 18.22; N -0.21 3.87 20.07; N 4.74 1.02 20.11; N 3.07 3.78 20.13; N 1.56 1.05 20.38; Nb 3.27 1.99 21.01; Nb -1.64 4.72 21.21; Nb 1.35 4.76 21.29; Nb -0.08 1.96 21.30"}}, "notes_on_the_results": {"doubts": ["In this stack, the bottom electrode's plane 2, counted from the film, rearranged, with atoms 1.3 Å (rms) from its crystal's sites."]}, "run_times": ["r²SCAN+rVV10 relaxation of the film's bulk crystal in VASP (16 atoms): 2,706 s on 32 vCPUs (AMD EPYC).", "r²SCAN+rVV10, PBEsol, LDA, RPBE, TASK band edges of the film's bulk crystal in VASP (16 atoms): 97 s on 32 vCPUs (AMD EPYC).", "HSE06 band edges of the film's bulk crystal in VASP (16 atoms): 1,604 s on 32 vCPUs (AMD EPYC).", "r²SCAN+rVV10 Berry phases and PBEsol optical permittivity of the film's bulk crystal in VASP (16 atoms): 732 s on 32 vCPUs (AMD EPYC).", "r²SCAN+rVV10 relaxation of an electrode's bulk crystal in VASP (8 atoms): 891 s on 16 vCPUs (AMD EPYC).", "search for an interface's structure with the learned potential PET-MAD, 2 runs (60 atoms): 187 to 347 s each on 32 vCPUs (Intel Xeon).", "first relaxation of a capacitor with the learned potential PET-MAD, 6 runs (76 to 92 atoms): 16 to 21 s each on 8 vCPUs (AMD EPYC, Intel Xeon).", "r²SCAN+rVV10 relaxation of a capacitor in VASP, with steps from PET-MAD, 6 runs (76 to 92 atoms): 793 to 2,703 s each on 32 vCPUs (AMD EPYC, Intel Xeon).", "r²SCAN+rVV10 single point of a capacitor in VASP, with Bader charges by critic2 (92 atoms): 508 s on 32 vCPUs (AMD EPYC).", "PBEsol, LDA, RPBE single points of a capacitor in VASP (92 atoms): 257 s on 32 vCPUs (AMD EPYC).", "PBEsol single point of a capacitor in VASP (92 atoms): 333 s on 32 vCPUs (AMD EPYC).", "r²SCAN+rVV10 single point of a capacitor with spin in VASP (92 atoms): 943 s on 32 vCPUs (AMD EPYC).", "single points of a capacitor in VASP, with no result: 501 s on 32 vCPUs (AMD EPYC).", "r²SCAN+rVV10 band edges and Berry phase of a crystal that repeats the film's middle in VASP (16 atoms): 111 s on 32 vCPUs (AMD EPYC)."]}